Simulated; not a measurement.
{"series": "Ions by the loss of Cl from ZrCpₙCl, in the gas", "what_changes": "the number of Cp ligands, n", "about": "These values are gathered from the members' own records, and the series may have further members that aren't given here. A pair of members is compared in the methods that have both. The methods disagree on it if two put it in opposite orders, each by more than any stated margin, and it's otherwise too close to tell if one is within that margin. Signs are counted likewise. A percentage is null where the mean size is within the margin. Agreement between methods doesn't show that they're right.", "quantities": [{"quantity": "the threshold at 0 K of dissociative attachment, with the electron on what is lost, in eV", "methods_and_checks": ["A threshold is the least energy that an electron has to bring for the parts at rest, with no barrier or resonance calculated, and a negative one means that the step gives out energy. Single points in PySCF, in a triple-zeta basis with diffuse functions (quadruple zeta for CCSD(T)), on ωB97X-D3(BJ) structures, with a shared spin–orbit shift and, unless the value is vertical, zero-point energy. A member may never have been made. Each ion has the lowest form that any start reached. Other isomers weren't searched for, and may lie lower. Thresholds of attachment aren't checked against measurements."], "members": [{"member": "e⁻ + ZrCl → Zr + Cl⁻", "note": "The doublet of ZrCl lies too close to its quartet to be sure of its spin. One determinant may give only part of the spin–orbit lowering of the free Zr, so thresholds that produce it may be too high.", "ωB97M-V": 1.05, "PBE0-D3(BJ)": 1.49, "r²SCAN-D4": 1.52, "B2GP-PLYP-D3(BJ)": 1.11, "CCSD(T)": 0.96}, {"member": "e⁻ + ZrCpCl → ZrCp + Cl⁻", "note": "The doublet of ZrCp lies too close to its quartet to be sure of its spin.", "ωB97M-V": 2.05, "PBE0-D3(BJ)": 1.95, "r²SCAN-D4": 1.97, "B2GP-PLYP-D3(BJ)": 2.24, "CCSD(T)": 2.14}, {"member": "e⁻ + ZrCp2Cl → ZrCp2 + Cl⁻", "ωB97M-V": 1.69, "PBE0-D3(BJ)": 1.64, "r²SCAN-D4": 1.64, "B2GP-PLYP-D3(BJ)": 1.82}], "agreement": {"margin": 0.05, "all methods": {"on_each_member's_sign": {"agree": 3, "disagree": 0}, "on_each_pair's_order": {"agree": 3, "disagree": 0}}, "PBE0-D3(BJ) against ωB97M-V": {"on_each_member's_sign": {"agree": 3, "disagree": 0}, "on_each_pair's_order": {"agree": 3, "disagree": 0}, "mean_difference": 0.0967, "mean_absolute_difference_as_percent_of_the_mean_size": 12.3, "mean_absolute_difference_in_changes_between_members_as_percent_of_their_mean_size": 54.0}, "r²SCAN-D4 against ωB97M-V": {"on_each_member's_sign": {"agree": 3, "disagree": 0}, "on_each_pair's_order": {"agree": 3, "disagree": 0}, "mean_difference": 0.113, "mean_absolute_difference_as_percent_of_the_mean_size": 12.5, "mean_absolute_difference_in_changes_between_members_as_percent_of_their_mean_size": 55.0}, "B2GP-PLYP-D3(BJ) against ωB97M-V": {"on_each_member's_sign": {"agree": 3, "disagree": 0}, "on_each_pair's_order": {"agree": 3, "disagree": 0}, "mean_difference": 0.127, "mean_absolute_difference_as_percent_of_the_mean_size": 7.9, "mean_absolute_difference_in_changes_between_members_as_percent_of_their_mean_size": 13.0}, "CCSD(T) against ωB97M-V": {"on_each_member's_sign": {"agree": 2, "disagree": 0}, "on_each_pair's_order": {"agree": 1, "disagree": 0}, "mean_difference": 0.0, "mean_absolute_difference_as_percent_of_the_mean_size": 5.8, "mean_absolute_difference_in_changes_between_members_as_percent_of_their_mean_size": 18.0}}}, {"quantity": "the threshold at 0 K of dissociative ionisation, in eV", "methods_and_checks": ["A threshold is the least energy that an electron has to bring for the parts at rest, with no barrier or resonance calculated, and a negative one means that the step gives out energy. Single points in PySCF, in a triple-zeta basis with diffuse functions (quadruple zeta for CCSD(T)), on ωB97X-D3(BJ) structures, with a shared spin–orbit shift and, unless the value is vertical, zero-point energy. A member may never have been made. Each ion has the lowest form that any start reached. Other isomers weren't searched for, and may lie lower. The check that follows covers only the members that are marked as within it. On 16 measured thresholds of dissociative ionisation (of halomethanes, three hydrides and three carbonyls), ωB97M-V is off by a mean of 0.25 eV (2.1%), which passes the limit of 3% that was set beforehand, as do its trends."], "members": [{"member": "e⁻ + ZrCl → Zr⁺ + Cl + 2 e⁻", "note": "The doublet of ZrCl lies too close to its quartet to be sure of its spin. One determinant may give only part of the spin–orbit lowering of the free Zr⁺, so thresholds that produce it may be too high.", "ωB97M-V": 11.2, "PBE0-D3(BJ)": 11.33, "r²SCAN-D4": 11.45, "B2GP-PLYP-D3(BJ)": 11.14, "CCSD(T)": 11.11}, {"member": "e⁻ + ZrCpCl → ZrCp⁺ + Cl + 2 e⁻", "ωB97M-V": 10.98, "PBE0-D3(BJ)": 10.95, "r²SCAN-D4": 11.04, "B2GP-PLYP-D3(BJ)": 11.07, "CCSD(T)": 11.1}, {"member": "e⁻ + ZrCp2Cl → ZrCp2⁺ + Cl + 2 e⁻", "ωB97M-V": 10.47, "PBE0-D3(BJ)": 10.4, "r²SCAN-D4": 10.53, "B2GP-PLYP-D3(BJ)": 10.52}], "agreement": {"margin": 0.05, "all methods": {"on_each_member's_sign": {"agree": 3, "disagree": 0}, "on_each_pair's_order": {"agree": 2, "disagree": 0, "too_close_to_tell": 1}}, "PBE0-D3(BJ) against ωB97M-V": {"on_each_member's_sign": {"agree": 3, "disagree": 0}, "on_each_pair's_order": {"agree": 3, "disagree": 0}, "mean_difference": 0.01, "mean_absolute_difference_as_percent_of_the_mean_size": 0.7, "mean_absolute_difference_in_changes_between_members_as_percent_of_their_mean_size": 27.4}, "r²SCAN-D4 against ωB97M-V": {"on_each_member's_sign": {"agree": 3, "disagree": 0}, "on_each_pair's_order": {"agree": 3, "disagree": 0}, "mean_difference": 0.123, "mean_absolute_difference_as_percent_of_the_mean_size": 1.1, "mean_absolute_difference_in_changes_between_members_as_percent_of_their_mean_size": 26.0}, "B2GP-PLYP-D3(BJ) against ωB97M-V": {"on_each_member's_sign": {"agree": 3, "disagree": 0}, "on_each_pair's_order": {"agree": 3, "disagree": 0}, "mean_difference": 0.0267, "mean_absolute_difference_as_percent_of_the_mean_size": 0.6, "mean_absolute_difference_in_changes_between_members_as_percent_of_their_mean_size": 20.5}, "CCSD(T) against ωB97M-V": {"on_each_member's_sign": {"agree": 2, "disagree": 0}, "on_each_pair's_order": {"agree": 0, "disagree": 0, "too_close_to_tell": 1}, "mean_difference": 0.015, "mean_absolute_difference_as_percent_of_the_mean_size": 0.9, "mean_absolute_difference_in_changes_between_members_as_percent_of_their_mean_size": 95.5}}}, {"quantity": "the threshold at 0 K of dissociative attachment, with the electron on what remains, in eV", "methods_and_checks": ["A threshold is the least energy that an electron has to bring for the parts at rest, with no barrier or resonance calculated, and a negative one means that the step gives out energy. Single points in PySCF, in a triple-zeta basis with diffuse functions (quadruple zeta for CCSD(T)), on ωB97X-D3(BJ) structures, with a shared spin–orbit shift and, unless the value is vertical, zero-point energy. A member may never have been made. Each ion has the lowest form that any start reached. Other isomers weren't searched for, and may lie lower. Thresholds of attachment aren't checked against measurements."], "members": [{"member": "e⁻ + ZrCl → Zr⁻ + Cl", "note": "The doublet of ZrCl lies too close to its quartet to be sure of its spin. One determinant may give only part of the spin–orbit lowering of the free Zr⁻, so thresholds that produce it may be too high.", "ωB97M-V": 4.35, "PBE0-D3(BJ)": 4.4, "r²SCAN-D4": 4.42, "B2GP-PLYP-D3(BJ)": 4.43, "CCSD(T)": 4.17}, {"member": "e⁻ + ZrCpCl → ZrCp⁻ + Cl", "note": "In ωB97M-V, ZrCp⁻ is a mixture of spins (⟨S²⟩ is 2.20, against 2.00 for a pure triplet), and no energy is corrected for that.", "ωB97M-V": 4.99, "PBE0-D3(BJ)": 4.86, "r²SCAN-D4": 4.9, "B2GP-PLYP-D3(BJ)": 5.07, "CCSD(T)": 4.78}, {"member": "e⁻ + ZrCp2Cl → ZrCp2⁻ + Cl", "ωB97M-V": 5.01, "PBE0-D3(BJ)": 4.72, "r²SCAN-D4": 4.69, "B2GP-PLYP-D3(BJ)": 4.96}], "agreement": {"margin": 0.05, "all methods": {"on_each_member's_sign": {"agree": 3, "disagree": 0}, "on_each_pair's_order": {"agree": 2, "disagree": 0, "too_close_to_tell": 1}}, "PBE0-D3(BJ) against ωB97M-V": {"on_each_member's_sign": {"agree": 3, "disagree": 0}, "on_each_pair's_order": {"agree": 2, "disagree": 0, "too_close_to_tell": 1}, "mean_difference": -0.123, "mean_absolute_difference_as_percent_of_the_mean_size": 3.3, "mean_absolute_difference_in_changes_between_members_as_percent_of_their_mean_size": 51.5}, "r²SCAN-D4 against ωB97M-V": {"on_each_member's_sign": {"agree": 3, "disagree": 0}, "on_each_pair's_order": {"agree": 2, "disagree": 0, "too_close_to_tell": 1}, "mean_difference": -0.113, "mean_absolute_difference_as_percent_of_the_mean_size": 3.3, "mean_absolute_difference_in_changes_between_members_as_percent_of_their_mean_size": 59.1}, "B2GP-PLYP-D3(BJ) against ωB97M-V": {"on_each_member's_sign": {"agree": 3, "disagree": 0}, "on_each_pair's_order": {"agree": 2, "disagree": 0, "too_close_to_tell": 1}, "mean_difference": 0.0367, "mean_absolute_difference_as_percent_of_the_mean_size": 1.5, "mean_absolute_difference_in_changes_between_members_as_percent_of_their_mean_size": 19.7}, "CCSD(T) against ωB97M-V": {"on_each_member's_sign": {"agree": 2, "disagree": 0}, "on_each_pair's_order": {"agree": 1, "disagree": 0}, "mean_difference": -0.195, "mean_absolute_difference_as_percent_of_the_mean_size": 4.2, "mean_absolute_difference_in_changes_between_members_as_percent_of_their_mean_size": 4.7}}}]}